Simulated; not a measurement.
{"formula": "MnGaTaO6", "space_group": "P4_2nm", "property": "infrared spectrum", "method": {"name": "r²SCAN+U (U = 1.7 eV on Mn), from the harmonic vibrations at Γ and the Born charges, with those charges from Berry phases, and with the electronic permittivity in HSE06", "program": "dft", "known_error": "In our tests of r²SCAN on 200 measured infrared and Raman lines of 41 crystals, half of the frequencies were within 1.6% and nine in ten within 7%, soft ones worst, but no intensity was compared with a measurement; none of those tests was on a magnet."}, "notes": ["In our tests HSE06's electronic permittivity was 5% below the measured one in MnO, and 7 to 25% below PBEsol+U's in four oxides.", "By symmetry, the optical modes are 3B1 + 9B2, seen in Raman spectra alone; 8A1 + 14E, seen in both Raman and infrared spectra; and 3A2, seen in neither.", "Only a few kinds of bond are examined in naming a mode's motion, so it may also stretch others.", "The lines are at their harmonic, transverse frequencies. Stability away from Γ wasn't calculated. Intensities are areas, averaged over directions and for a mole of the formula as it's written. A relative one has the largest as 100, and is null where symmetry forbids the line. Brackets give the direction of the field that is absorbed. Only the main shares of the kinetic energy are given.", "The values leave out spin–orbit coupling.", "The remaining notes are on the crystal's structure and ground state.", "In our tests on oxides, the gap in r²SCAN with a U missed measured ones by 0.5 eV on average, and was about as often too wide as too narrow.", "r²SCAN+U can choose the wrong magnetic order, or give one to a crystal that really has none."], "values": {"infrared_active_lines": 22, "strongest_line_cm-1": 560, "its_intensity_km_per_mol": 3190, "total_intensity_km_per_mol": 12448, "highest_polar_longitudinal_frequency_cm-1": 830, "lines": [{"frequency_cm-1": 76, "symmetry": "E (⊥ c)", "relative_intensity": 0, "raman_active": true, "kinetic_energy": "Ta 78%"}, {"frequency_cm-1": 144, "symmetry": "B1", "relative_intensity": null, "raman_active": true, "kinetic_energy": "O 100%"}, {"frequency_cm-1": 149, "symmetry": "B2", "relative_intensity": null, "raman_active": true, "kinetic_energy": "Ta 67%, Ga 21%"}, {"frequency_cm-1": 163, "symmetry": "E (⊥ c)", "relative_intensity": 0, "raman_active": true, "kinetic_energy": "Ga 62%, Mn 24%"}, {"frequency_cm-1": 204, "symmetry": "E (⊥ c)", "relative_intensity": 11, "raman_active": true, "kinetic_energy": "Ta 48%, Ga 30%, O 18%"}, {"frequency_cm-1": 221, "symmetry": "A2", "relative_intensity": null, "raman_active": false, "kinetic_energy": "O 100%"}, {"frequency_cm-1": 226, "symmetry": "E (⊥ c)", "relative_intensity": 44, "raman_active": true, "kinetic_energy": "Ga 50%, O 38%"}, {"frequency_cm-1": 248, "symmetry": "B2", "relative_intensity": null, "raman_active": true, "kinetic_energy": "Ga 52%, Ta 25%"}, {"frequency_cm-1": 259, "symmetry": "A1 (∥ c)", "relative_intensity": 14, "raman_active": true, "kinetic_energy": "Ta 52%, Ga 26%, O 17%"}, {"frequency_cm-1": 275, "symmetry": "A2", "relative_intensity": null, "raman_active": false, "kinetic_energy": "O 100%"}, {"frequency_cm-1": 277, "symmetry": "E (⊥ c)", "relative_intensity": 14, "raman_active": true, "kinetic_energy": "O 68%"}, {"frequency_cm-1": 309, "symmetry": "E (⊥ c)", "relative_intensity": 0, "raman_active": true, "kinetic_energy": "O 81%"}, {"frequency_cm-1": 317, "symmetry": "A1 (∥ c)", "relative_intensity": 41, "raman_active": true, "kinetic_energy": "Ga 56%, O 29%", "motion": "stretches Ga–O"}, {"frequency_cm-1": 335, "symmetry": "B2", "relative_intensity": null, "raman_active": true, "kinetic_energy": "Mn 57%, O 25%, Ga 18%"}, {"frequency_cm-1": 347, "symmetry": "E (⊥ c)", "relative_intensity": 6, "raman_active": true, "kinetic_energy": "O 54%, Mn 40%"}, {"frequency_cm-1": 358, "symmetry": "E (⊥ c)", "relative_intensity": 44, "raman_active": true, "kinetic_energy": "Mn 59%, O 38%"}, {"frequency_cm-1": 371, "symmetry": "B1", "relative_intensity": null, "raman_active": true, "kinetic_energy": "O 100%"}, {"frequency_cm-1": 399, "symmetry": "B1", "relative_intensity": null, "raman_active": true, "kinetic_energy": "O 100%"}, {"frequency_cm-1": 419, "symmetry": "E (⊥ c)", "relative_intensity": 9, "raman_active": true, "kinetic_energy": "O 92%", "motion": "stretches Ga–O and Mn–O"}, {"frequency_cm-1": 437, "symmetry": "A2", "relative_intensity": null, "raman_active": false, "kinetic_energy": "O 100%"}, {"frequency_cm-1": 438, "symmetry": "A1 (∥ c)", "relative_intensity": 74, "raman_active": true, "kinetic_energy": "Mn 67%, O 33%", "motion": "stretches Mn–O"}, {"frequency_cm-1": 460, "symmetry": "E (⊥ c)", "relative_intensity": 1, "raman_active": true, "kinetic_energy": "O 95%", "motion": "stretches Mn–O"}, {"frequency_cm-1": 462, "symmetry": "B2", "relative_intensity": null, "raman_active": true, "kinetic_energy": "O 98%", "motion": "stretches Ga–O"}, {"frequency_cm-1": 496, "symmetry": "E (⊥ c)", "relative_intensity": 11, "raman_active": true, "kinetic_energy": "O 97%", "motion": "stretches Ga–O"}, {"frequency_cm-1": 507, "symmetry": "A1 (∥ c)", "relative_intensity": 0, "raman_active": true, "kinetic_energy": "O 99%", "motion": "stretches Ga–O"}, {"frequency_cm-1": 535, "symmetry": "E (⊥ c)", "relative_intensity": 7, "raman_active": true, "kinetic_energy": "O 95%", "motion": "stretches Mn–O"}, {"frequency_cm-1": 554, "symmetry": "B2", "relative_intensity": null, "raman_active": true, "kinetic_energy": "O 91%", "motion": "stretches Ga–O and Mn–O"}, {"frequency_cm-1": 560, "symmetry": "E (⊥ c)", "relative_intensity": 100, "raman_active": true, "kinetic_energy": "O 92%", "motion": "stretches Mn–O"}, {"frequency_cm-1": 572, "symmetry": "A1 (∥ c)", "relative_intensity": 2, "raman_active": true, "kinetic_energy": "O 99%", "motion": "stretches Mn–O and Ga–O"}, {"frequency_cm-1": 617, "symmetry": "E (⊥ c)", "relative_intensity": 4, "raman_active": true, "kinetic_energy": "O 95%"}, {"frequency_cm-1": 666, "symmetry": "B2", "relative_intensity": null, "raman_active": true, "kinetic_energy": "O 91%", "motion": "stretches Mn–O"}, {"frequency_cm-1": 683, "symmetry": "A1 (∥ c)", "relative_intensity": 0, "raman_active": true, "kinetic_energy": "O 100%", "motion": "stretches Mn–O"}, {"frequency_cm-1": 686, "symmetry": "A1 (∥ c)", "relative_intensity": 4, "raman_active": true, "kinetic_energy": "O 99%", "motion": "stretches Ga–O"}, {"frequency_cm-1": 687, "symmetry": "B2", "relative_intensity": null, "raman_active": true, "kinetic_energy": "O 90%"}, {"frequency_cm-1": 721, "symmetry": "B2", "relative_intensity": null, "raman_active": true, "kinetic_energy": "O 89%"}, {"frequency_cm-1": 822, "symmetry": "A1 (∥ c)", "relative_intensity": 1, "raman_active": true, "kinetic_energy": "O 100%"}, {"frequency_cm-1": 846, "symmetry": "B2", "relative_intensity": null, "raman_active": true, "kinetic_energy": "O 98%"}]}, "structure": {"cell": {"a": 4.565, "c": 8.905}, "sites": [["Mn", "2a", 0, 0, 0], ["Ga", "2a", 0, 0, 0.3319], ["Ta", "2a", 0, 0, 0.6653], ["O", "4c", 0.1912, 0.1912, 0.1617], ["O", "4c", 0.1933, 0.1933, 0.8374], ["O", "4c", 0.2044, 0.2044, 0.5012]], "relaxed_in": "r²SCAN+U (U = 1.7 eV on Mn)", "starting_structure": "a calculated one from the Alexandria database"}, "ground_state": {"method": "r²SCAN+U", "program": "dft", "energy_above_hull_meV_per_atom": 26, "magnetic_order": "antiferromagnetic"}, "notes_on_the_results": {"notes": ["The Born charges, as means over directions and each element's atoms, are 4.72 for Mn, 3.81 for Ga, 7.38 for Ta and −2.65 for O. A line's dipole needn't follow from the mean Born charges, since their principal values run from 3.47 to 5.50 for Mn and from −4.88 to −1.15 for O."]}, "run_times": {"this_property": ["r²SCAN+U finite-difference Γ-point phonons with their ground state (36 atoms, 75 k-points, spin-polarised): 8.4 min on 16 vCPUs (AMD EPYC).", "r²SCAN+U single point with Berry-phase polarisation, 22 runs (36 atoms, 6×6×6 k-mesh, spin-polarised): 26 s to 6.3 min each on 16 vCPUs, summing to 56 min.", "HSE06 single point (36 atoms, 32 k-points, spin-polarised): 2.7 min on 16 vCPUs (Intel Xeon).", "HSE06 DFPT permittivity and Born charges with their ground state (36 atoms, 32 k-points, further k-points of its own for the field's response, spin-polarised): 16 min on 32 vCPUs (Intel Xeon).", "Together these used 26 vCPU-hours."]}}